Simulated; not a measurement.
{"material": "amorphous Mo₇₀Ni₃₀", "family": "amorphous metals", "design": {"base": "Mo", "second": "Ni", "second_percent": 30, "third": null, "third_percent": 0, "fourth": null, "fourth_percent": 0}, "nominal_atomic_percent": {"Mo": 70.0, "Ni": 30.0}, "method": "One cell of this glass, which learned potentials quenched from the melt and DFT then relaxed. One cell's values scatter about the glass's. So fast a quench leaves more disorder than a real glass has, and the composition may really crystallise or unmix. VASP then calculated the cells in r²SCAN at one k-point, without spin. A cell counts as relaxed if no force is over 0.15 eV/Å. For the moduli, our DFT code relaxed the atoms of this cell further, to a tolerance of 0.01 eV/Å, in r²SCAN at one k-point, at VASP's volume and with spin treated as in VASP. Atoms moved by up to 0.90 Å, so the moduli are of a slightly different structure from the other values'. Our DFT code then relaxed the atoms again under each of six strains, at ±1%. A cell gives no moduli if an atom then moves by over 0.15 Å. One k-point is coarse for a metal, so a finer mesh could move the moduli either way. The moduli are Voigt's averages, an upper bound. Neighbours are counted within the mean of their solid-angle shells, and their means are over the atoms. The mean bond length averages each kind of bond's median. The formation energy is from the elements' crystals and molecules, whose runs had their own cutoff and k-meshes, with no correction.", "check_against_measurements": {"summary": "Against measurements on amorphous metals, this method's mean error, and its root-mean-square error in a change, were: density 3% high and 9% (31 cases); Young's modulus 9% low and 17% (58 cases, and 2 with no value). Over amorphous materials of all sorts, they were 1% high and 2% for 50 bond lengths, and 1% high and 13% for 53 coordination numbers. No formation energy or thermal conductivity was compared. Magnetisations were compared almost only for alloys rich in Fe, Co and Ni. The spins start parallel, so a dilute alloy can keep a moment here and really be no ferromagnet, as Co₄₅Y₅₅ did, with 0.12 T. Moduli for which DFT relaxed the atoms under strain, as here, weren't compared with measurements. In those that were, a learned potential proposed how the atoms shift, which relaxes them less fully, and so gives stiffer values. So this record's method is probably further below measured moduli, on average, than that comparison shows.", "properties": {"density": {"bar": "missed, with an error in a change of 9%, against a bar of 5.5% and 80% for predicting no change", "least_change_taken_as_resolved": "10%"}, "Young's modulus": {"bar": "unchecked", "least_change_taken_as_resolved": "22%"}}}, "atoms_in_the_cell": {"Mo": 70, "Ni": 30}, "density_g_per_cm3": 9.814, "youngs_modulus_gpa": 146.102, "mean_coordination": 12.48, "mean_bond_length_angstrom": 2.749, "formation_energy_ev_per_atom": 0.235, "bulk_modulus_gpa": 241.262, "shear_modulus_gpa": 52.214, "failures": [], "structure_from_the_learned_potential": {"cubic_cell_side_angstrom": 11.295, "positions_angstrom": {"Mo": [[10.364, 4.023, 9.523], [8.536, 4.691, 3.413], [7.091, 8.295, 8.484], [1.094, 2.143, 4.65], [5.295, 0.628, 3.032], [6.65, 7.209, 10.881], [7.828, 5.752, 8.828], [2.649, 8.796, 0.463], [10.337, 2.818, 3.237], [4.41, 4.693, 1.278], [2.829, 2.92, 0.263], [6.057, 6.466, 6.497], [7.285, 9.288, 6.029], [9.161, 8.354, 10.415], [5.167, 10.092, 0.656], [3.473, 6.208, 6.854], [1.258, 5.295, 7.834], [2.482, 10.539, 9.963], [2.402, 7.327, 9.474], [7.867, 3.145, 8.019], [8.182, 0.48, 3.778], [1.582, 8.587, 7.531], [8.747, 7.289, 2.045], [7.811, 4.729, 5.895], [6.941, 2.831, 2.266], [2.757, 8.798, 4.977], [8.746, 7.16, 6.673], [10.138, 0.074, 6.139], [5.262, 10.759, 5.302], [9.41, 5.749, 11.171], [3.058, 0.264, 1.148], [7.611, 0.817, 6.578], [0.585, 1.287, 10.345], [9.18, 9.115, 4.294], [6.051, 5.091, 3.598], [3.718, 5.732, 4.069], [10.217, 9.15, 7.719], [5.3, 1.792, 7.499], [7.139, 1.183, 9.494], [2.509, 7.004, 2.198], [3.414, 10.833, 7.395], [0.125, 3.467, 0.602], [0.614, 2.495, 7.265], [5.16, 1.768, 0.649], [3.95, 2.923, 3.288], [2.728, 0.111, 3.918], [0.235, 9.041, 5.322], [5.091, 7.908, 4.496], [4.614, 9.094, 9.566], [0.093, 7.845, 0.536], [1.331, 6.563, 4.672], [7.476, 0.38, 0.99], [3.467, 1.783, 5.72], [10.979, 0.008, 3.697], [9.957, 1.097, 1.369], [3.27, 3.598, 7.732], [11.09, 4.494, 5.142], [1.762, 4.188, 2.716], [1.443, 9.641, 2.674], [6.495, 2.458, 4.852], [5.623, 7.358, 2.053], [4.606, 8.605, 7.044], [9.608, 9.81, 1.729], [10.996, 5.587, 2.256], [9.792, 10.938, 10.312], [1.377, 5.609, 11.159], [7.164, 3.333, 10.891], [6.877, 9.642, 3.151], [9.418, 2.623, 5.761], [10.812, 6.846, 9.073]], "Ni": [[5.694, 5.048, 10.406], [4.822, 2.877, 9.75], [1.391, 11.213, 5.998], [0.567, 10.627, 0.611], [9.853, 6.579, 4.476], [9.056, 3.704, 1.162], [8.361, 10.53, 8.248], [5.679, 4.429, 7.974], [0.58, 11.183, 8.246], [1.484, 3.508, 9.571], [4.693, 0.4, 9.773], [6.924, 10.136, 10.158], [4.146, 6.82, 11.258], [4.85, 4.087, 5.717], [11.108, 6.864, 6.558], [2.301, 4.185, 5.487], [2.639, 1.501, 8.785], [5.022, 6.695, 8.861], [0.396, 9.254, 9.821], [9.947, 4.844, 7.34], [7.41, 9.087, 0.866], [9.792, 1.357, 8.327], [5.956, 10.638, 7.921], [7.138, 5.289, 1.215], [3.43, 4.98, 9.739], [11.087, 7.941, 3.025], [9.264, 2.136, 10.561], [7.483, 7.155, 4.318], [1.164, 1.53, 2.021], [4.103, 9.518, 2.825]]}}, "structure_relaxed_by_dft": {"cubic_cell_side_angstrom": 11.278, "positions_angstrom": {"Mo": [[10.357, 3.955, 9.537], [8.52, 4.657, 3.411], [7.012, 8.202, 8.418], [1.11, 2.161, 4.667], [5.276, 0.618, 3.059], [6.667, 7.175, 10.772], [7.865, 5.551, 8.959], [2.67, 8.83, 0.412], [10.353, 2.858, 3.25], [4.346, 4.754, 1.298], [2.814, 2.91, 0.34], [5.937, 6.451, 6.432], [7.29, 9.219, 6.032], [9.108, 8.371, 10.345], [5.204, 10.16, 0.626], [3.187, 6.435, 6.722], [1.249, 5.22, 7.952], [2.478, 10.583, 9.95], [2.311, 7.269, 9.495], [7.955, 3.03, 7.987], [8.199, 0.484, 3.806], [1.726, 8.765, 7.597], [8.665, 7.233, 2.05], [7.75, 4.773, 5.931], [6.894, 2.85, 2.251], [2.703, 8.81, 4.924], [8.78, 7.1, 6.758], [10.171, 0.105, 6.214], [5.35, 10.857, 5.359], [9.373, 5.706, 11.169], [3.043, 0.283, 1.154], [7.65, 0.76, 6.584], [0.572, 1.315, 10.297], [9.166, 9.149, 4.247], [6.058, 5.13, 3.625], [3.738, 5.738, 4.058], [10.297, 9.11, 7.642], [5.329, 1.864, 7.496], [7.13, 1.098, 9.54], [2.506, 7.014, 2.167], [3.476, 10.841, 7.402], [0.13, 3.408, 0.621], [0.66, 2.462, 7.288], [5.17, 1.818, 0.666], [3.923, 2.958, 3.316], [2.729, 0.115, 3.893], [0.239, 8.989, 5.24], [5.066, 7.949, 4.417], [4.615, 9.044, 9.54], [0.064, 7.831, 0.526], [1.264, 6.528, 4.446], [7.495, 0.35, 0.965], [3.476, 1.808, 5.739], [10.992, 0.024, 3.789], [10.0, 1.09, 1.421], [3.329, 3.734, 7.755], [11.06, 4.536, 5.171], [1.748, 4.183, 2.738], [1.311, 9.694, 2.606], [6.466, 2.474, 4.835], [5.605, 7.364, 2.003], [4.635, 8.626, 6.988], [9.577, 9.811, 1.663], [10.899, 5.563, 2.228], [9.802, 10.881, 10.259], [1.331, 5.58, 11.197], [7.2, 3.388, 10.739], [6.848, 9.68, 3.129], [9.378, 2.61, 5.723], [10.778, 6.798, 9.048]], "Ni": [[5.617, 5.048, 10.41], [4.823, 2.87, 9.738], [1.416, 11.209, 6.009], [0.573, 10.576, 0.497], [9.841, 6.587, 4.528], [9.014, 3.643, 1.153], [8.399, 10.423, 8.225], [5.813, 4.391, 7.967], [0.578, 11.16, 8.266], [1.546, 3.45, 9.603], [4.668, 0.438, 9.754], [6.977, 10.018, 10.128], [4.14, 6.863, 11.222], [4.819, 4.135, 5.738], [11.25, 6.841, 6.549], [2.292, 4.214, 5.513], [2.668, 1.527, 8.647], [4.839, 6.585, 8.777], [0.389, 9.218, 9.776], [9.918, 4.791, 7.339], [7.371, 9.01, 0.872], [9.815, 1.354, 8.339], [5.978, 10.639, 7.94], [7.079, 5.255, 1.212], [3.37, 4.944, 9.882], [10.987, 7.909, 2.957], [9.245, 2.05, 10.587], [7.49, 7.155, 4.363], [1.176, 1.508, 2.087], [3.986, 9.455, 2.71]]}}, "run_times": ["tight r²SCAN relaxation in our DFT code, 6 runs (100 atoms): 36 to 254 s each on 16 vCPUs (AMD EPYC, Intel Xeon).", "r²SCAN relaxations in our DFT code at a strain of each sign, 31 runs (100 atoms): 58 to 239 s each on 16 vCPUs (AMD EPYC, Intel Xeon)."]}